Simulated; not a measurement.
{"formula": "Ag5GeTe6", "space_group": "C2/m", "property": "optical response and colour of a metal", "method": {"name": "r²SCAN+rVV10", "program": "dft", "known_error": "In our tests on 21 metals, its reflectance near 633 nm missed the measured one by 4 percentage points in the median, but by 19 to 28 in copper, TiN and AuAl₂, and in an earlier test by 38 in VN."}, "notes": ["The spectrum is that of independent particles, without local fields or spin–orbit coupling. The free electrons' damping isn't calculated, but taken as 0.1 eV. The transitions between bands are smeared by 0.1 eV, and their lifetimes, which would smooth peaks and dips, are left out.", "A reflectance is a flat surface's at normal incidence, and the colour is that of its mirror reflection in daylight. They and ε are means over polarisations. The film is free-standing and has that mean ε, and the sunlight is AM1.5G. The sphere is far smaller than the wavelength, and a value for a range is a mean over photon energy. The dip is the lowest clear local minimum from 390 to 750 nm, and its place is only rough.", "r²SCAN+rVV10 puts the filled d bands of Ag too high, so any transitions from them begin too low, in a true metal by some tenths of an eV.", "The lowest plasmon is taken as the first energy at which ε₁ rises through zero with an ε₂ under 2, or under 5 if that zero is sharp. The strongest peak of energy loss can lie far higher. Over 8 eV ε₁ often grazes zero, so the plasmon can be many eV wide, and another zero could have counted. Its energy hasn't been tested against measurement."], "structure": {"cell": {"a": 7.144, "b": 12.307, "c": 7.114, "beta": 110.17}, "sites": [["Ag", "2a", 0, 0, 0], ["Ag", "4g", 0, 0.3402, 0], ["Ag", "4h", 0, 0.1707, 0.5], ["Ge", "2d", 0, 0.5, 0.5], ["Te", "4i", 0.2397, 0, 0.7317], ["Te", "8j", 0.2379, 0.3352, 0.7574]], "relaxed_in": "r²SCAN+rVV10", "starting_structure": "a calculated one from the Alexandria database"}, "values": {"unscreened_plasma_energy_of_free_electrons_eV": 4.23, "least_unscreened_plasma_energy_over_polarisations_eV": 4.08, "polarisation_of_plasmon_and_onset": "none, as they are those of the mean ε", "lowest_plasmon_eV": 15.05, "interband_onset_eV": null, "reflectance_percent": {"450 nm": 37, "550 nm": 41, "633 nm": 49, "650 nm": 52}, "permittivity_at_633_nm": {"ε1": -2.8, "ε2": 8.0}, "dip_in_reflectance": {"wavelength_nm": 490, "reflectance_percent": 36}, "interband_ε2": {"0.5 eV": 142, "0.75 eV": 58, "1 eV": 26, "1.25 eV": 13, "1.5 eV": 8.5, "2 eV": 8.1, "3 eV": 11, "5 eV": 5.7}, "plasmonic_quality_−ε1/ε2_at_633_nm": 0.35, "colour_CIELAB": {"L*": 71, "a*": 6, "b*": 6, "C*": 9}, "sunlight_absorbed_by_an_opaque_piece_percent": 36, "daylight_through_a_10_nm_film_percent": 45, "width_of_hyperbolic_range_eV": 0.0, "absorption_of_a_small_sphere_in_water_um2_per_um3": {"400 to 700 nm": 23, "700 to 1350 nm": 5.9}, "mean_interband_ε2_from_800_to_2500_nm": 40}, "ground_state": {"method": "r²SCAN+rVV10", "program": "dft", "energy_above_hull_meV_per_atom": 32, "magnetic_order": "none"}, "notes_on_the_results": {"notes": ["The free electrons' plasma energy is 4.23 eV (4.5 at 46° from a, 4.1 at 25° from c and 4.1 along b). The mean ε₁ first rises through zero at 2.33 eV, but with an ε₂ of 8.0 that is too damped to count as a plasmon. The lowest zero that is sharp, or has little loss, is the plasmon at 15.05 eV.", "Up to 8 eV, the mean ε₂ of the transitions between bands has a local peak of 15 at 3.4 eV. It is already over 1 at 0.3 eV, the lowest energy that is looked at, so no onset is given. A clear window, in which it stays under 1 just above the plasmon, is looked for only where the plasmon lies under 5 eV.", "At 633 nm, by axis, ε is −4.2 + 7.5i along b, −4.1 + 6.7i at 52° from c and −0.08 + 9.7i at 32° from a. Depending on the polarisation, the reflectance runs from 42 to 53%, a contrast of 11 points.", "Between 0.5 and 5 eV, a small sphere of it in water absorbs with its most prominent peak at 2.24 eV, where its cross-section for each volume is 27 μm² per μm³ and ε is −1.4 + 7.4i for the polarisation that absorbs most. By 5 eV that cross-section has risen further, to 93. The sphere's plasmon needs ε₁ near −3.5 and a small ε₂.", "From 6.65 eV to 6.85 eV, ε₁ is negative for one polarisation and positive for another, and that is the widest of several such stretches. But to count as hyperbolic it has to be larger in size than ε₂ in both, and no such range is 0.05 eV wide. Within that stretch it comes nearest at 6.73 eV, where ε is −0.20 + 3.1i at 25° from c and 0.19 + 3.1i at 45° from a."]}, "run_times": {"this_property": ["r²SCAN+rVV10 single point with independent-particle optics (12 atoms, 6×6×6 k-mesh, 186 bands, k·p interpolation between the k-points): 1.9 min on 16 vCPUs (Intel Xeon)."]}}